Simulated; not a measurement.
{"formula": "ZrF4", "space_group": "P-1", "property": "lattice thermal conductivity", "of": {"temperature_K": 600}, "method": {"name": "the phonons' Boltzmann equation with three-phonon, four-phonon and isotope scattering, and wave-like tunnelling between branches, on forces from r²SCAN", "program": "The DFT code, phono3py 4.13 and FourPhonon 1.3, with our own scripts for the force constants", "known_error": "In our tests near 300 K, some in PBEsol, crystals that were too anharmonic for this method or had imaginary modes came out at 0.3 to 4 times the measured value."}, "notes": ["An element's sites are numbered in the order in which the structure lists them.", "Wavevectors q are in the reciprocal axes of the conventional cell.", "The remaining notes are on the crystal's structure and ground state.", "The gap of a halide in r²SCAN is typically 25 to 35% too narrow, by our tests."], "caution": "Some of these results are doubtful; see the notes after them.", "structure": {"cell": {"a": 4.914, "b": 5.411, "c": 5.541, "alpha": 63.64, "beta": 70.2, "gamma": 83.46}, "sites": [["Zr", "2i", 0.2415, 0.2388, 0.0737], ["F", "1a", 0, 0, 0], ["F", "1b", 0, 0, 0.5], ["F", "2i", 0.0266, 0.4922, 0.7813], ["F", "2i", 0.4323, 0.8235, 0.235], ["F", "2i", 0.469, 0.672, 0.7853]], "relaxed_in": "r²SCAN", "starting_structure": "a calculated one from the Alexandria database"}, "values": {"conductivity_W_per_m_K": null}, "ground_state": {"method": "r²SCAN", "program": "dft", "energy_above_hull_meV_per_atom": 45, "magnetic_order": "none"}, "notes_on_the_results": {"notes": ["The conductivity isn't settled, since at 600 K the calculated widths of its phonons are on average 11.6% of their frequencies, and we trust this perturbation theory only up to 8%. The fitted force constants give no imaginary phonon.", "The solution itself came to 1.79 W/(m K), as a mean over directions. That and the figures below may be far off, and count as no values. In our tests, crystals that were too anharmonic mostly came out at 0.4 to 0.9 times their measured conductivities, but CuI at 4 times. The force constants were fitted to the forces in 142 randomly displaced supercells, with Born charges found by perturbation theory with r²SCAN.", "By direction, the solution came to 1.98 W/(m K) along a, 2.10 along b and 1.57 along c, and its principal values are 1.31, 1.90 and 2.16. The lowest lies 7° from the normal to a and b.", "The heat capacity is 3.16 MJ/(m³ K). In displacements as large as classical thermal motion's, the cubic forces are 21% of the harmonic ones. The strongest bonds set that figure, which says little of a loosely held atom. Over all the modes, most of which carry little heat, the phonons' widths are on average 11.6% of their frequencies. Four-phonon collisions make 19% of the scattering of those that carry the heat.", "Half of the heat is carried by phonons below 66 cm⁻¹, and nine tenths below 287, in a spectrum that reaches 643. Half is carried by free paths of over 2.9 nm, in modes that hold 1.4% of the heat capacity. Half is carried by phonons that are faster than 2.8 km/s, and half by those that live longer than 0.86 ps. These medians follow whichever modes still carry the heat, so more scattering can raise them.", "By frequency, in steps of 50 cm⁻¹ from zero, the shares of the heat are 38, 28, 10, 6, 5, 4, 1, 2 and 2%, with 4% above 450. By branch, counted from the lowest at each wavevector, the first 6 carry 21, 29, 18, 6, 1 and 2%, and the other 24 together 23%.", "These are the 8 modes with the largest shares of the heat on this mesh of 891 wavevectors, each with its number of equivalent wavevectors, its frequency, speed and lifetime, and their joint share: branch 3 at q = (1/11, 0, 1/9), ×2, 36 cm⁻¹, 6.1 km/s, 7.1 ps, 3.5%; branch 3 at q = (1/11, 0, 0), ×2, 41 cm⁻¹, 6.1 km/s, 7.2 ps, 3.2%; branch 2 at q = (1/11, 0, 1/9), ×2, 33 cm⁻¹, 4.8 km/s, 6.6 ps, 2.0%; branch 2 at q = (0, 0, 1/9), ×2, 20 cm⁻¹, 2.7 km/s, 18 ps, 1.8%; branch 3 at q = (0, 1/9, 1/9), ×2, 45 cm⁻¹, 6.1 km/s, 3.0 ps, 1.5%; branch 2 at q = (0, 1/9, 1/9), ×2, 35 cm⁻¹, 4.9 km/s, 3.7 ps, 1.2%; branch 2 at q = (0, 1/9, 0), ×2, 30 cm⁻¹, 5.2 km/s, 3.2 ps, 1.2%; branch 3 at q = (0, 0, 1/9), ×2, 37 cm⁻¹, 4.7 km/s, 3.7 ps, 1.1%. The modes nearest Γ also stand for the longer waves that the mesh misses, so their shares, and those of the lowest frequencies, depend on the mesh. The four-phonon rates are sampled at random, so the lifetime and share of a mode that is scattered mostly that way can be far off.", "It would be 17% higher without four-phonon scattering, the same with one isotope of each element, and 1% lower by relaxation times, which treat every collision as resisting the flow. Tunnelling between modes gives 42% of it, or 0.75 W/(m K), which is left out of the shares of the heat above. Our own correction for the longest sound waves, which phono3py's mesh samples poorly, gives 7% of the conductivity. In grains of 100 nm, whose walls scatter every phonon, it is 1.70 W/(m K), or 95% as much. That includes 0.75 W/(m K) of tunnelling, which was calculated again with the walls' scattering added to the modes' widths. Of the heat in those grains, tunnelling aside, half is carried below 73 cm⁻¹ and nine tenths below 308, and the lowest three branches carry 65%. With tunnelling, the conductivity within such a grain is 1.85 W/(m K) along a, 2.01 along b and 1.49 along c. Tunnelling isn't calculated again for the mean values without four-phonon scattering and with one isotope of each element, but is held at 0.75 W/(m K).", "By the fitted force constants, the lowest optical mode at Γ is 68 cm⁻¹, with 99% of its kinetic energy on F (46% on F1 and 35% on F2); and the lowest mode of the waves that double the cell, at q = (1/2, 1/2, 0), is 25 cm⁻¹, with 71% of its kinetic energy on F (30% on F1 and 30% on F2) and 29% on Zr. Under 40 cm⁻¹ the fit can be off by tens of cm⁻¹, and can hide a weak instability. A mode can be low because its atoms are heavy, so these shares needn't show which atom is held most loosely.", "At 600 K its phonons are strongly damped. Heat then also shifts their frequencies, which is left out, and can change the value by a third or more.", "In its harmonic spectrum, by frozen waves, a mode at Γ or on the zone's boundary is too soft, beside the calculation's noise, to be sure of its frequency or that it's real.", "The remaining notes are on the crystal's structure and ground state.", "The crystal lies 45 meV per atom above another structure of this formula, a measured one (COD 2019609) in space group P2_1/c."]}, "run_times": {"this_property": ["Drawing of randomly displaced supercells: 1 s on 4 vCPUs (AMD EPYC).", "r²SCAN single point, 116 runs: from 9 s (40 atoms, 6 k-points) to 34 s (40 atoms, 12 k-points) on 4 vCPUs (Intel Xeon), summing to 39 min.", "r²SCAN single point, 30 runs (50 atoms): from 7 s to 15 s (both of those: 12 k-points) on 16 vCPUs (Intel Xeon), summing to 5.2 min.", "r²SCAN DFPT permittivity and Born charges with their ground state (10 atoms, 80 k-points, further k-points of its own for the field's response): 9 s on 16 vCPUs (Intel Xeon).", "phono3py and FourPhonon, phonon Boltzmann transport with three-phonon scattering and randomly sampled four-phonon processes, after a fit of force constants to given forces (10 atoms, 891 three-phonon q-points): 6.8 min on 16 vCPUs (AMD EPYC).", "Together these used 5.8 vCPU-hours."]}}